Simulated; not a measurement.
{"formula": "RbMnZrF7", "space_group": "Cmcm", "property": "refractive index and optical absorption", "method": {"name": "r²SCAN+U by independent particles, moved to HSE06's gap, without excitons, local fields, phonons or spin–orbit coupling", "program": "dft", "known_error": "We have no test on magnets, and in our tests on 54 other crystals with direct gaps over 1.2 eV, it missed the refractive index measured below the gap by 3% on average."}, "notes": ["In a magnet one shift for all transitions is crude, and those within an ion's own shell, which colour many such crystals, are missing.", "The onsets share the error of HSE06's gap. We have no test on such salts of divalent manganese, and in our tests on ten ionic halides without moments, to which it gave 4 to 6 eV, HSE06 was 1.1 to 2.6 eV narrower than the measured band gap.", "The remaining notes are on the crystal's structure and ground state.", "A measured crystal that otherwise matches it is reported with a distortion to a lower symmetry, which the calculated one lacks.", "In our tests on five chlorides and bromides, the gap in r²SCAN with a U was up to 1.5 eV too narrow. We have tested no fluoride, whose gap may be several eV too narrow.", "r²SCAN+U can choose the wrong magnetic order, or give one to a crystal that really has none."], "caution": "Some of these results are doubtful; see the notes after them.", "values": {"refractive_index_at_long_wavelengths": 1.5, "electronic_permittivity": 2.25, "refractive_index_at_589_nm": 1.51, "birefringence_at_long_wavelengths": 0.007, "birefringence_at_589_nm": 0.007, "abbe_number": 76, "onset_of_direct_absorption_at_1_per_μm_eV": 6.12, "onset_above_band_gap_eV": 0.1, "onset_of_direct_absorption_at_10_per_μm_eV": 7.22, "direct_absorption_at_589_nm_per_μm": 0, "efficiency_of_an_ideal_solar_cell_0.5_μm_thick_by_direct_absorption_percent": 0.0}, "structure": {"cell": {"a": 6.669, "b": 10.957, "c": 8.31}, "sites": [["Rb", "4a", 0, 0, 0], ["Mn", "4c", 0, 0.3083, 0.25], ["Zr", "4c", 0, 0.6917, 0.25], ["F", "4c", 0, 0.505, 0.25], ["F", "8f", 0, 0.2983, 0.5061], ["F", "8g", 0.1829, 0.8487, 0.25], ["F", "8g", 0.1984, 0.1419, 0.25]], "relaxed_in": "r²SCAN+U (U = 1.7 eV on Mn)", "starting_structure": "a measured one from the Crystallography Open Database"}, "ground_state": {"method": "r²SCAN+U", "program": "dft", "energy_above_hull_meV_per_atom": 0, "magnetic_order": "antiferromagnetic", "kind_of_order_is_decided_in_this_method": false}, "notes_on_the_results": {"notes": ["Every transition is moved up by 1.21 eV, which makes the least direct gap 6.01 eV, as in HSE06. That is also its band gap.", "The transition across r²SCAN+U's least direct gap is weak: its Kane energy 2|p|²/m is 0.04 eV, as a mean over polarisations (0.00 along a, 0.00 along b and 0.11 along c). That is summed over the 2 transitions within about 0.03 eV of the lowest. The first transition at that point whose mean Kane energy is 1 eV or more lies 3.03 eV higher.", "Some polarisation reaches 1 per μm at 6.02 eV, but from 6.49 to 7.13 eV none does, and only at 7.16 eV do they all. By axis, it is first reached at 7.15 eV along a, 7.15 eV along b and 6.02 eV along c. In between, the strongest absorption falls back to 0.09 per μm, at 6.82 eV.", "Up to 13 eV, the mean ε₂, smoothed, has peaks of 0.46 at 7.3 eV, 2.1 at 9.1 eV, 2.0 at 9.6 eV and 2.7 at 11.5 eV.", "A weaker band lies below the main absorption, and the onset at 1 per μm may be either's.", "The remaining notes are on the crystal's structure and ground state.", "The crystal's relaxation began in space group P2_1/m with 20 atoms in the primitive cell, and ended within 0.03 Å of the higher symmetry of space group Cmcm.", "The magnetic order is undecided, since the lowest states are too close to rank with confidence.", "The gap depends on the order: in r²SCAN+U and on the same k-points, another state, with a net moment of 5.0 μB per formula unit, has a gap that is 0.28 eV narrower."]}, "run_times": {"this_property": ["HSE06 single point with band energies (40 atoms, 12 k-points, bands at 5 k-points, spin-polarised): 78 s on 32 vCPUs (AMD EPYC).", "r²SCAN+U single point with independent-particle optics, 2 runs (40 atoms, 72 k-points, spin-polarised): 97 s (1 k-point for the optics, 118 empty bands) and 93 min (166 empty bands) on 16 vCPUs (AMD EPYC).", "Together these used 26 vCPU-hours."]}}